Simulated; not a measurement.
{"stack_from_the_bottom_up": "Mo(110) | Ti-terminated Ti5Si3(10-10)", "subject": "The electrical resistance and the adhesion of a clean, sharp join of two conductors, as at the floor of a via in a chip's wiring.", "series": ["Sharp joins with Mo(110) (what changes is the other conductor, and with it the match of the lattices)", "Sharp joins with Ti-terminated Ti5Si3(10-10) (what changes is the other conductor, and with it the match of the lattices)"], "method": {"structure": "Plane-wave PAW r²SCAN in our DFT code, at 0 K, with a smooth cutoff centred on 450 eV and no spin–orbit coupling. The slab has 111 atoms and 77 Å², with vacuum beyond it and a dipole correction. Its crystals share one plane lattice, at which each bulk was relaxed along the normal. Each lead's outer planes keep that bulk's spacing, and the upper ones move as one block. The rest was relaxed with 10 k-points in the plane and 0.2 eV of Gaussian smearing, with spin. The candidate forms were ranked without spin, and only the lowest few were tried with it.", "search": "The learned potentials PET-MAD-XS and PET-MAD proposed forms, in 360 relaxations and short anneals. Those varied each crystal's translation and twin, and the number of each lead's atoms at its face (by whole formula units), which come from or go to its bulk. 2 of 2 independent searches ended within 0.01 J/m² of PET-MAD's lowest. r²SCAN relaxed 5 forms, and the lowest that kept both leads' crystals whole is given. The faces, their terminations and orientation, and the repeat were chosen, and not searched. The interfaces were kept sharp, so mixing and reaction weren't tried.", "resistance": "Landauer transmission at zero bias between two semi-infinite perfect crystals, from plane-wave PAW DFT in our DFT code, in r²SCAN, PBEsol and LAK (the meta-GGA of Lebeda, Aschebrock and Kümmel), all on one structure. The junction's potential comes from a slab of 262 atoms, with about 15 Å or more of each crystal, k-points that span 38 Å or more, a Gaussian smearing of 0.1 eV and no search for lower electronic states. Each crystal's potential comes from a bulk run of its own. The plane waves fade out smoothly around 450 eV in r²SCAN, 330 eV in PBEsol and 570 eV in LAK. The conductance per area, G, is averaged over the electrons' energies at 300 K, with the atoms at rest, and is summed over 74 inequivalent k-points in r²SCAN, on a fixed mesh of 18×8. With G₁ and G₂ the perfect crystals' ballistic conductances, the specific resistance is 1/G − (1/G₁ + 1/G₂)/2, a formula that takes the arriving electrons' directions to be randomised. 1 fΩ m² is 10⁻¹⁵ Ω m².", "adhesion": "The work of adhesion parts two materials. A bare lead is left with a perfect, pure face, for which any atoms come from or go to its bulk. Each half keeps the stack's plane lattice, and was shaken and relaxed by r²SCAN, with no search for reconstructions. The energies are single points with 22 k-points and 0.15 eV of smearing, extrapolated to none, each with a search for lower electronic states, which tries other magnetic orders in r²SCAN only. PBEsol and RPBE use r²SCAN's structures, scaled evenly to their own mean volume of the two leads."}, "checks_and_errors": {"resistance": "This method missed its lab check. On sharp joins of 27 pairs of elemental metals, the main method differed from the resistances measured in cold, mostly sputtered multilayers by a factor of 1.8 on average, with 16 too high, and several off by over threefold. A magnet counted by a quarter of the sum of its two spins' resistances. Without the 4 pairs that mix most in those samples the mean factor was 1.6. Where two pairs' measurements differ by over 75%, it ordered them rightly 83% of the time. Through a layer of h-BN it was many orders of magnitude under the one measurement, whose transferred sheet may not have been in clean contact. We found no usable measurement for a conducting liner, a residue or a compound's join. As a second code, SIESTA with TBtrans repeated 88 of our smaller junctions in PBEsol, on the same structures and by the same formula. Of those, 53 had a liner or residue, and 81 were drawn at random. It gave no result on 2 more. It hadn't finished 2 more. Our DFT code's whole resistance differed from SIESTA's by a median 1.9%, and by at most 17%.", "adhesion": "Works of adhesion missed our lab check, on 12 similar pairs, nearly all with Cu. Clean cells at 0 K differed from the measurements, most of which were made hot, by 99% of their size on average (10 too high).", "our_tests_of_these_stacks": "In 12 stacks, longer leads with refined k-points moved the resistance by under 4%, but by 9% through graphene. In eight, denser k-points moved the work by under 1%. Relaxing 4 Å more of each lead moved the work by up to 3%, and the resistance by up to 4% in six joins and by 5, 9 and 21% through three crystalline films. In 12 joins drawn at random, a search of twice the effort from another seed found a form over 0.01 J/m² lower once, by 0.02 J/m². Another orientation can change both values far more. ", "limits": "A real join is often rough, mixed or contaminated. A small repeat has no widely spaced misfit dislocations, and fixes the crystals' orientation and strain."}, "layers_in_r²SCAN": {"lower Mo": {"crystal": "bcc", "surface_cells": 11, "principal_strains_in_the_plane_percent": [0.4, -1.1], "strain_along_the_normal_percent": 0.3}, "upper Ti5Si3": {"crystal": "Mn5Si3 type", "surface_cells": 2, "principal_strains_in_the_plane_percent": [1.1, -0.4], "strain_along_the_normal_percent": 0.0, "least_angle_between_its_closest_rows_and_those_of_the_crystal_below_deg": 8}, "atoms_added_to_the_lower_and_the_upper_lead's_perfect_face": [0, 0]}, "resistance": {"by_method": {"r²SCAN": {"specific_resistance_fOhm_m2": 3.14, "conductance_per_fOhm_m2": 0.1875, "perfect_crystal's_ballistic_conductance_per_fOhm_m2": {"lower Mo": 1.16, "upper Ti5Si3": 0.283}, "percent_of_channels_reflected": {"lower Mo": 83.8, "upper Ti5Si3": 33.8}, "percent_that_must_reflect_for_want_of_a_channel_at_the_same_wavevector_of_this_cell": {"lower Mo": 76.0, "upper Ti5Si3": 0.0}, "change_in_the_resistance_on_every_other_k_point_percent": 0.1}, "PBEsol": {"specific_resistance_fOhm_m2": 3.04, "conductance_per_fOhm_m2": 0.1935, "perfect_crystal's_ballistic_conductance_per_fOhm_m2": {"lower Mo": 1.2, "upper Ti5Si3": 0.292}, "percent_of_channels_reflected": {"lower Mo": 83.9, "upper Ti5Si3": 33.7}, "percent_that_must_reflect_for_want_of_a_channel_at_the_same_wavevector_of_this_cell": {"lower Mo": 76.0, "upper Ti5Si3": 0.0}, "change_in_the_resistance_on_every_other_k_point_percent": -2.3}, "LAK": {"specific_resistance_fOhm_m2": 3.22, "conductance_per_fOhm_m2": 0.1839, "perfect_crystal's_ballistic_conductance_per_fOhm_m2": {"lower Mo": 1.11, "upper Ti5Si3": 0.282}, "percent_of_channels_reflected": {"lower Mo": 83.5, "upper Ti5Si3": 34.8}, "percent_that_must_reflect_for_want_of_a_channel_at_the_same_wavevector_of_this_cell": {"lower Mo": 75.0, "upper Ti5Si3": 0.0}, "change_in_the_resistance_on_every_other_k_point_percent": 2.1}}, "range_across_methods_as_percent_of_their_mean": 5.6, "what_it_adds_to_a_via_of_10_by_10_nm_in_r²SCAN_ohm": 31.4, "specific_resistance_if_the_join_scattered_every_electron_at_random_from_r²SCAN's_leads_fOhm_m2": 2.2}, "adhesion": {"lower Mo | upper Ti5Si3": {"work_of_adhesion_J_m2": {"r²SCAN": 4.1, "PBEsol": 4.48, "RPBE": 3.62}, "work_functions_of_the_parted_faces_in_r²SCAN_eV": {"lower half": 4.55, "upper half": 3.65}}}, "with_copper_for_comparison": {"Cu(111) | Mo(110)": {"specific_resistance_fOhm_m2": {"r²SCAN": 1.46, "PBEsol": 1.39, "LAK": 1.53}, "work_of_adhesion_J_m2": {"r²SCAN": 3.58, "PBEsol": 3.82, "RPBE": 2.85}}, "Cu(111) | Ti-terminated Ti5Si3(10-10)": {"specific_resistance_fOhm_m2": {"r²SCAN": 3.15, "PBEsol": 3.1, "LDA": 3.09}, "work_of_adhesion_J_m2": {"r²SCAN": 3.02, "PBEsol": 3.33, "RPBE": 2.45}, "notes": ["r²SCAN's resistance is with spin, and with moments of up to 0.4 μB at or near the join. Without spin the same structure has 3.26 fΩ m² (4% more). PBEsol and LDA lost those moments, which may be an artefact of r²SCAN, so the value without spin is the one to compare across methods."]}}, "bonds_and_charges_in_r²SCAN": {"lower Mo | upper Ti5Si3": {"spacing_of_the_two_first_layers_A": 2.1, "their_ranges_of_heights_A": [0.54, 0.01], "pairs_of_the_two_materials": {"Mo-Si": {"shortest_A": 2.63, "within_3.07_A": {"per_nm2": 5.2, "mean_A": 2.7}}, "Mo-Ti": {"shortest_A": 2.41, "within_3.48_A": {"per_nm2": 39.1, "mean_A": 2.96}}}, "atoms_at_the_interface": {"lower Mo": {"Mo": {"atoms": 11, "mean_hirshfeld_moment_muB": 0.0}}, "upper Ti5Si3": {"Ti": {"atoms": 4, "mean_hirshfeld_moment_muB": 0.0}}}}, "the leads' deeper relaxed planes": {"lower Mo": {"Mo": {"atoms": 22, "mean_hirshfeld_moment_muB": 0.0}}, "upper Ti5Si3": {"Si": {"atoms": 8, "mean_hirshfeld_moment_muB": 0.0}, "Ti": {"atoms": 12, "mean_hirshfeld_moment_muB": 0.0}}}}, "notes": ["r²SCAN found moments of up to 1.3 μB in the stack and 1.3 μB in the upper half, counting the slab's far faces.", "PBEsol found moments of up to 0.9 μB in the stack and 0.9 μB in the upper half, counting the slab's far faces.", "RPBE found moments of up to 1.1 μB in the stack and 1.1 μB in the upper half, counting the slab's far faces."], "structure": {"about": "The relaxed slab. Its first 22 atoms and its next 24 are perfect crystal, which the lower and the upper lead continue.", "cell_A": [[5.1683, 0.0, 0.0], [0.0, 14.8334, 0.0], [0.0, 0.0, 34.0]], "atoms_A": [["Mo", 0.47, 2.697, 8.734], ["Mo", 0.94, 5.394, 8.734], ["Mo", 1.41, 8.091, 8.734], ["Mo", 1.879, 10.788, 8.734], ["Mo", 2.349, 13.485, 8.734], ["Mo", 2.819, 1.348, 8.734], ["Mo", 3.289, 4.045, 8.734], ["Mo", 3.759, 6.742, 8.734], ["Mo", 4.229, 9.439, 8.734], ["Mo", 4.698, 12.136, 8.734], ["Mo", 0.0, 0.0, 8.734], ["Mo", 1.879, 3.371, 6.5], ["Mo", 2.349, 6.068, 6.5], ["Mo", 2.819, 8.765, 6.5], ["Mo", 3.289, 11.462, 6.5], ["Mo", 3.759, 14.159, 6.5], ["Mo", 4.229, 2.023, 6.5], ["Mo", 4.698, 4.72, 6.5], ["Mo", 0.0, 7.417, 6.5], ["Mo", 0.47, 10.114, 6.5], ["Mo", 0.94, 12.811, 6.5], ["Mo", 1.41, 0.674, 6.5], ["Ti", 2.499, 9.523, 23.849], ["Ti", 2.499, 2.106, 23.849], ["Ti", 5.083, 11.39, 23.849], ["Ti", 5.083, 3.974, 23.849], ["Ti", 3.791, 14.165, 24.375], ["Ti", 3.791, 6.748, 24.375], ["Ti", 1.207, 14.165, 24.375], ["Ti", 1.207, 6.748, 24.375], ["Si", 2.499, 11.908, 24.751], ["Si", 2.499, 4.491, 24.751], ["Si", 5.083, 9.005, 24.751], ["Si", 5.083, 1.589, 24.751], ["Si", 2.499, 8.199, 26.149], ["Si", 2.499, 0.783, 26.149], ["Si", 5.083, 12.714, 26.149], ["Si", 5.083, 5.297, 26.149], ["Ti", 1.207, 10.457, 26.525], ["Ti", 1.207, 3.04, 26.525], ["Ti", 3.791, 10.457, 26.525], ["Ti", 3.791, 3.04, 26.525], ["Ti", 2.499, 13.231, 27.052], ["Ti", 2.499, 5.814, 27.052], ["Ti", 5.083, 7.682, 27.052], ["Ti", 5.083, 0.265, 27.052], ["Mo", 1.556, 0.746, 15.548], ["Mo", 2.089, 3.468, 15.415], ["Mo", 2.407, 6.105, 15.156], ["Mo", 2.696, 8.711, 15.693], ["Mo", 3.083, 11.338, 15.45], ["Mo", 3.766, 14.166, 15.384], ["Mo", 4.445, 2.15, 15.458], ["Mo", 4.84, 4.768, 15.691], ["Mo", 5.112, 7.379, 15.159], ["Mo", 0.282, 10.017, 15.414], ["Mo", 0.802, 12.737, 15.565], ["Mo", 2.838, 1.342, 13.224], ["Mo", 3.339, 4.022, 13.191], ["Mo", 3.762, 6.744, 13.119], ["Mo", 4.185, 9.463, 13.189], ["Mo", 4.684, 12.145, 13.228], ["Mo", 0.019, 0.002, 13.259], ["Mo", 0.511, 2.708, 13.229], ["Mo", 0.941, 5.346, 13.134], ["Mo", 1.414, 8.139, 13.132], ["Mo", 1.843, 10.777, 13.231], ["Mo", 2.336, 13.482, 13.259], ["Mo", 4.242, 2.008, 10.981], ["Mo", 4.706, 4.703, 10.954], ["Mo", 0.004, 7.426, 10.943], ["Mo", 0.461, 10.136, 10.96], ["Mo", 0.931, 12.82, 10.997], ["Mo", 1.42, 0.665, 10.996], ["Mo", 1.891, 3.35, 10.959], ["Mo", 2.349, 6.059, 10.943], ["Mo", 2.815, 8.783, 10.955], ["Mo", 3.279, 11.478, 10.981], ["Mo", 3.76, 14.159, 10.984], ["Ti", 2.549, 13.205, 17.547], ["Ti", 2.422, 5.761, 17.538], ["Ti", 5.034, 0.28, 17.551], ["Ti", -0.002, 7.738, 17.538], ["Ti", 3.687, 3.038, 17.896], ["Ti", 3.888, 10.465, 17.885], ["Ti", 1.079, 2.996, 17.812], ["Ti", 1.325, 10.494, 17.812], ["Si", 2.432, 0.782, 18.179], ["Si", 2.566, 8.221, 18.277], ["Si", 5.154, 12.709, 18.207], ["Si", 5.02, 5.277, 18.275], ["Si", 2.503, 11.878, 19.747], ["Si", 2.429, 4.439, 19.73], ["Si", 5.071, 1.617, 19.748], ["Si", 5.137, 9.056, 19.729], ["Ti", 1.207, 14.167, 20.085], ["Ti", 1.204, 6.75, 20.055], ["Ti", 3.79, 14.164, 20.036], ["Ti", 3.788, 6.745, 20.08], ["Ti", 2.478, 2.07, 20.586], ["Ti", 2.541, 9.517, 20.615], ["Ti", 5.099, 11.421, 20.596], ["Ti", 5.029, 3.979, 20.614], ["Ti", 5.083, 1.194, 22.243], ["Ti", 5.089, 8.613, 22.231], ["Ti", 2.498, 12.303, 22.242], ["Ti", 2.489, 4.882, 22.231], ["Si", 5.07, 13.369, 22.223], ["Si", 5.083, 5.949, 22.224], ["Si", 2.512, 0.128, 22.223], ["Si", 2.496, 7.547, 22.224]]}, "run_times": ["r²SCAN relaxation of a bulk crystal, in our DFT code (1 atoms): 4 s on 8 vCPUs (AMD EPYC).", "r²SCAN relaxation of a bulk crystal, in our DFT code (16 atoms): 15 s on 16 vCPUs (AMD EPYC).", "r²SCAN relaxation of the bulk crystals on their common plane lattice, in our DFT code (16 atoms): 152 s on 16 vCPUs (Intel Xeon).", "search for the stack's forms with the learned potentials PET-MAD-XS and PET-MAD, 2 runs (111 atoms): 449 to 577 s each on 16 vCPUs (Intel Xeon).", "r²SCAN relaxation of the stack, in our DFT code, 5 runs (109 to 112 atoms): 454 to 941 s each on 16 vCPUs (AMD EPYC, Intel Xeon).", "r²SCAN single point of a strained bulk crystal, in our DFT code (1 atoms): 103 s on 16 vCPUs (Intel Xeon).", "r²SCAN single point, in our DFT code, 2 runs (111 atoms): 147 to 163 s each on one H100.", "r²SCAN relaxation of the stack, in our DFT code (111 atoms): 31 s on one H100.", "r²SCAN relaxation of one of the parted halves, in our DFT code, 3 runs (55 to 56 atoms): 106 to 568 s each on 16 vCPUs (Intel Xeon).", "r²SCAN single point, in our DFT code, 3 runs (55 to 56 atoms): 933 to 2,990 s each on 16 vCPUs (AMD EPYC 9R45, Intel Xeon).", "PBEsol relaxation of a bulk crystal, in our DFT code (1 atoms): 6 s on 8 vCPUs (AMD EPYC).", "PBEsol relaxation of a bulk crystal, in our DFT code (16 atoms): 19 s on 16 vCPUs (AMD EPYC).", "PBEsol single point, in our DFT code, 2 runs (55 to 56 atoms): 227 to 468 s each on 16 vCPUs (AMD EPYC 9R45, Intel Xeon).", "RPBE relaxation of a bulk crystal, in our DFT code (1 atoms): 6 s on 8 vCPUs (AMD EPYC).", "RPBE relaxation of a bulk crystal, in our DFT code (16 atoms): 22 s on 16 vCPUs (AMD EPYC).", "RPBE single point, in our DFT code, 2 runs (55 to 56 atoms): 470 to 655 s each on 16 vCPUs (Intel Xeon).", "PBEsol single point, in our DFT code (111 atoms): 32 s on one H100.", "RPBE single point, in our DFT code (111 atoms): 29 s on one H100.", "r²SCAN transmission in our DFT code (262 atoms): 143 s on one H100.", "PBEsol transmission in our DFT code (262 atoms): 145 s on one H100.", "LAK transmission in our DFT code (262 atoms): 208 s on one H100."]}